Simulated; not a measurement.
{"formula": "SrMg2Sb2", "space_group": "P-3m1", "property": "point defect", "of": {"defect": "Sr on Mg's site"}, "method": {"name": "r²SCAN+rVV10 supercell at one k-point, searched from several starting structures in PBEsol, corrected for its size, and set against HSE06's band edges", "program": "VASP 6.6.1, with our DFT code for the band edges and the permittivity, and pydefect 0.10.1 for the correction"}, "notes": ["Charges from +2 to −2 were calculated, in a supercell of 50 atoms whose images lie 11.3 Å apart. There, at one mean-value k-point, away from Γ, VASP relaxed 15 defect structures with PBEsol, and then, with r²SCAN+rVV10, the best at each charge that the defect held. A relaxation stops, often at its first step in the second functional, once it is predicted to gain under 4 meV more in the first or 8 meV in the second, and that gain is counted. One that runs out of steps may have up to 50 meV left. The size correction (after Kumagai and Oba) uses a static permittivity of 13.2 to 14.6 by axis.", "An electron that might trap itself beside it wasn't sought. Only the nearest neighbours are listed, so longer bonds may be left out.", "The remaining notes are on the crystal's structure and ground state.", "The gap in r²SCAN+rVV10 is typically 20 to 30% too narrow, by our tests.", "With spin–orbit coupling a gap in r²SCAN+rVV10 is usually too narrow, so it needn't be nearer the real one than the gap without."], "structure": {"cell": {"a": 4.708, "c": 7.821}, "sites": [["Sr", "1a", 0, 0, 0], ["Mg", "2d", "1/3", "2/3", 0.3723], ["Sb", "2d", "1/3", "2/3", 0.7429]], "relaxed_in": "r²SCAN+rVV10", "starting_structure": "a measured one from the Crystallography Open Database"}, "values": {"host_band_gap_eV": 1.5, "stable_charges": [0], "transition_levels": [], "formation_energy_with_fermi_level_at_valence_band_top_eV": {"0": 0.95}, "formation_energy_with_fermi_level_in_mid_gap_eV": 0.95, "growth_for_these_energies": {"favours_the_defect": "most", "chemical_potentials_from_elements_at_0_K_eV": {"Sr": -0.95, "Mg": 0.0}, "in_equilibrium_with": ["solid Sr₂MgSb₂ from OQMD"]}, "opposite_growth": {"chemical_potentials_from_elements_at_0_K_eV": {"Sr": -2.2, "Mg": 0.0}, "in_equilibrium_with": ["solid Mg₃Sb₂ from the Materials Project"], "adds_to_formation_energy_eV": 1.24}}, "ground_state": {"method": "r²SCAN+rVV10", "program": "our DFT code", "energy_above_hull_meV_per_atom": 0, "magnetic_order": "none"}, "notes_on_the_results": {"notes": ["Aligned by the mean electrostatic potential, HSE06's valence-band top lies 0.18 eV below r²SCAN+rVV10's, and its conduction-band bottom 0.04 eV above r²SCAN+rVV10's, whose gap is 1.28 eV with the supercell's settings. These values leave out spin–orbit coupling, which narrows the ground state's gap by 0.21 eV. Unless it is said below, a deep level stays put while those edges move, so its depth changes by that edge's shift.", "The defect is neutral at every Fermi level, with no level in the gap.", "At a charge of 0, it has 4 Sb at 3.07 Å and 3 Mg at 3.47 Å, where Mg had 4 Sb at 2.86 to 2.90 Å and 3 Mg at 3.37 Å."], "on_the_method": {"known_error": "This sort of defect wasn't checked systematically, but donors' levels deeper than 0.1 eV were 0.4 eV from measured ones on average, and anion vacancies' 0.6 eV; formation energies were 0.5 eV off for Schottky and Frenkel pairs, nearly all in halides, and a like calculation of neutral oxygen vacancies was 0.8 eV off."}}, "run_times": {"this_property": ["Our DFT code, r²SCAN single point, 2 runs (5 atoms): 5 s (75 k-points) and 7 s (288 k-points) on 4 vCPUs (AMD EPYC).", "Our DFT code, r²SCAN single point with band energies, 2 runs (5 atoms, 75 k-points): 6 s (bands at 22 k-points) and 9 s (bands at 68 k-points) on 4 vCPUs (AMD EPYC).", "Our DFT code, HSE06 single point with band energies (5 atoms, 144 k-points, bands at 1 k-point): 16 s on 16 vCPUs (AMD EPYC).", "Our DFT code, r²SCAN single point with band energies (5 atoms, 144 k-points, bands at 4 k-points): 3 s on 4 vCPUs (AMD EPYC).", "Our DFT code, r²SCAN DFPT Γ-point phonons, permittivity and Born charges with their ground state (5 atoms, 144 k-points, 405-point k-mesh for the density and further k-points of its own for the field's response): 48 s on 16 vCPUs (Intel Xeon).", "pydefect, finite-size charge corrections, 12 runs: 1 to 2 s each on 4 vCPUs (AMD EPYC), summing to 23 s.", "Its runs, timed or not, include those on the perfect crystal, and any on an element, but not those behind its hull of competing phases."]}}